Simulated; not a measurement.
{"formula": "Ag2HgI4", "space_group": "P-42m", "property": "point defect", "of": {"defect": "Na on Hg's site"}, "method": {"name": "HSE06 supercell at one k-point, with the atoms held where r²SCAN+rVV10 left them after a search in PBEsol, and corrected for its size", "program": "VASP 6.6.1, with our DFT code for the band gap and the permittivities, and pydefect 0.10.1 for the correction", "known_error": "Only two deep acceptors' levels were checked, which were 0.06 and 0.13 eV deeper than measured; it binds localised holes less deeply than our study in r²SCAN, by up to 2 eV in the widest gaps."}, "notes": ["Charges from +1 to −1 were calculated, in a supercell of 56 atoms whose images lie 12.7 Å apart. There, at one mean-value k-point, away from Γ, VASP relaxed eight defect structures with PBEsol, and then, with r²SCAN+rVV10, the best at each charge that the defect held. A relaxation stops, often at its first step in the second functional, once it is predicted to gain under 4 meV more in the first or 8 meV in the second, and that gain is counted. One that runs out of steps may have up to 50 meV left. The size correction (after Kumagai and Oba) uses a static permittivity of 8.7 to 9.2 by axis.", "Only the nearest neighbours are listed, so longer bonds may be left out.", "A shallow level's depth isn't the hybrid's own, since the model takes its mass and permittivity from the study in r²SCAN.", "The remaining notes are on the crystal's structure and ground state.", "r²SCAN+rVV10 puts Cu's and Ag's filled d levels too high, so such a compound's gap is typically 1 to 2 eV too narrow, and can close.", "With spin–orbit coupling a gap in r²SCAN+rVV10 is usually too narrow, so it needn't be nearer the real one than the gap without."], "caution": "Some of these results are doubtful; see the notes after them.", "values": {"host_band_gap_eV": 2.03, "stable_charges": [0, -1], "further_charges_may_be_stable": true, "transition_levels": [{"charges": "0/-1", "above_valence_band_eV": 0.19, "below_conduction_band_eV": 1.84, "kind": "shallow acceptor"}]}, "structure": {"cell": {"a": 6.369, "c": 6.322}, "sites": [["Ag", "2e", 0.5, 0, 0], ["Hg", "1b", 0.5, 0.5, 0.5], ["I", "4n", 0.2319, 0.2319, 0.2668]], "relaxed_in": "r²SCAN+rVV10", "starting_structure": "a calculated one from the Materials Project"}, "ground_state": {"method": "r²SCAN+rVV10", "program": "our DFT code", "energy_above_hull_meV_per_atom": 9, "magnetic_order": "none"}, "notes_on_the_results": {"notes": ["VASP then ran HSE06 on two of the defect's structures and on the perfect cell, with the atoms held. Those are the states that were stable in r²SCAN or might become so, and the hybrid hasn't tested any other charge. The valence-band top is the perfect cell's highest level, moved by r²SCAN's step from its k-point to the true top, and the gap of 2.0 eV is HSE06's by our DFT code. These values leave out spin–orbit coupling, which narrows the ground state's gap by 0.22 eV.", "As the Fermi level rises through the gap, the defect's charge goes from 0 to −1. (0/−1) is shallow: no deeper state of its hole was found, and a hydrogen-like model with a calculated band mass of 1.1 free-electron masses binds it by roughly 0.19 eV. No positive state was found to be stable in the gap (but no starting structure put a second hole into the first one's distortion).", "Counting from the valence-band top, the study from r²SCAN+rVV10's energies, in the same gap, has (0/−1) at 0.05 eV. That study's energy at a charge of 0 isn't plain r²SCAN's, whose self-interaction tends to spread a carrier. The trapped hole's energy is taken from its orbital, as calculated in the same structure without that carrier.", "At a charge of −1, it has 4 I at 2.97 Å, where Hg had 4 I at 2.83 Å.", "Another form of this crystal is 4 meV per atom lower, so this one may be unstable to a distortion that this supercell can't hold."]}, "run_times": {"this_property": ["Our DFT code, r²SCAN single point, 2 runs (7 atoms): 8 s (36 k-points) and 16 s (150 k-points) on 4 vCPUs (AMD EPYC).", "Our DFT code, r²SCAN single point with band energies, 2 runs (7 atoms, 36 k-points): 8 s (bands at 3 k-points) and 19 s (bands at 46 k-points) on 4 vCPUs (AMD EPYC).", "Our DFT code, HSE06 single point with band energies (7 atoms, 54 k-points, bands at 2 k-points): 78 s on 16 vCPUs (Intel Xeon).", "Our DFT code, r²SCAN single point with band energies (7 atoms, 5×5×5 k-mesh, bands at 4 k-points): 14 s on 4 vCPUs (Intel Xeon).", "Our DFT code, r²SCAN DFPT Γ-point phonons, permittivity and Born charges with their ground state (7 atoms, 5×5×5 k-mesh, further k-points of its own for the field's response): 60 s on 16 vCPUs (Intel Xeon).", "pydefect, finite-size charge corrections, 11 runs: 2 to 3 s each on 4 vCPUs, summing to 25 s.", "Its runs, timed or not, include those on the perfect crystal, and the semilocal search for the defect's structures."]}}